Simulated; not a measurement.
{"formula": "Li2BiSbSe4", "space_group": "P2/m", "property": "Bader charges", "method": {"name": "r²SCAN, with Bader's analysis of the density", "program": "our DFT code", "known_error": "In our tests on over 100 crystals, our DFT code's and VASP's mean charges of an element differed by 0.01 e in the median, and by about 0.3 e at most, in perchlorates, where our DFT code's match a calculation with all the electrons."}, "notes": ["A Bader charge is not an oxidation state: in a salt it's usually smaller, and in an alloy it also counts how the atoms share the space.", "Our own script averages the atoms' charges, and gives any maximum of the density on a bond between two like atoms of a non-metal or metalloid to those atoms.", "The values leave out spin–orbit coupling.", "The remaining notes are on the crystal's structure and ground state.", "The ground state's two gaps alone don't show whether spin–orbit coupling has inverted the bands.", "Without spin–orbit coupling, the gap in r²SCAN of a compound of Pb, Bi or Po can be far wider than the real one, as it is in PbTe and Bi₂Te₃.", "With spin–orbit coupling a gap in r²SCAN is usually too narrow, unless the bands are inverted, so it needn't be nearer the real one than the gap without."], "structure": {"cell": {"a": 7.001, "b": 4.081, "c": 7.071, "beta": 109.67}, "sites": [["Li", "1a", 0, 0, 0], ["Li", "1f", 0, 0.5, 0.5], ["Bi", "1e", 0.5, 0.5, 0], ["Sb", "1g", 0.5, 0, 0.5], ["Se", "2m", 0.2383, 0, 0.7409], ["Se", "2n", 0.2413, 0.5, 0.2521]], "relaxed_in": "r²SCAN", "starting_structure": "a calculated one from the Alexandria database"}, "values": {"mean_charges_e": {"Li": 0.91, "Bi": 1.18, "Sb": 1.06, "Se": -1.01}, "mean_basin_volumes_Å3": {"Li": 4.1, "Bi": 23.0, "Sb": 22.0, "Se": 34.3}}, "ground_state": {"method": "r²SCAN", "program": "our DFT code", "energy_above_hull_meV_per_atom": 11, "magnetic_order": "none"}, "run_times": {"this_property": ["Our DFT code, r²SCAN single point with Bader charges (8 atoms, 224 k-points): 15 s on 4 vCPUs (AMD EPYC)."]}}